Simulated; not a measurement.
{"material": "amorphous SiO₂/largely crystalline HfO₂ with an oxide layer of 75% Pr and 25% Sr", "family": "dipole layers between amorphous silica and largely crystalline hafnia", "design": {"dopant": "Sr", "codopant": "Pr", "share": 75}, "added_cations_1e14_per_cm2": {"Pr": 5.44, "Sr": 1.81}, "method": "Learned potentials made this structure. NEP89 quenched the two films, and PET-MAD relaxed them, and then, with every mass set to 25 u, melted the middle of the stack at 5000 K, held it at 3200 K for 4.5 ps, cooled it to 1400 K in 9 ps and then to 100 K, and relaxed it. r²SCAN in our DFT code at 500 eV (PAW, Γ point, dipole correction) then relaxed it for up to 12 steps, towards 0.12 eV/Å. Atoms tagged 0 stayed where the potentials put them, and those tagged 2 moved as one body. The undoped stacks' and crystalline oxides' values were calculated beforehand in our DFT code, with the same PAW files. A threshold shift is the vacuum step of a blank, which is the same stack with a layer of HfO₂, less this stack's. The learned potential is poor for open 4f shells, so it melted La in place of Pr, and only the DFT relaxation tells the two apart. There Pr is trivalent, with its 4f electrons held in the core, so their levels are left out of the gap.", "check_against_measurements": "This method missed its check: for six elements, differences between mean shifts were 0.32 V off, where 0.25 was allowed and predicting no change gives 0.44. That supports a large change's direction, and not its size. The other quantities are unchecked. No measured shift was compared for Pr. Measured with Sr alone, in other stacks: the most negative of five caps of unknown dose (Kirsch et al., Applied Physics Letters, 2008), whose shifts were 0.25 to 0.6 V in size (Sivasubramani et al., VLSI Symposium 2007).", "limits": "There is no silicon channel, gate metal or fixed charge, and the layer was put at the interface by hand. The potentials have no explicit long-range electrostatics. PET-MAD's energies favour large dipoles more than r²SCAN's do, so it probably exaggerates differences between layers. The slab's free faces can set its gap. The melt's height is fixed by an assumed volume for each oxide, which the added thickness mostly repeats.", "note": "This is one small glass. Its step scatters from glass to glass by 0.6 to 1.2 V, depending on the layer, so only the mean of many is a prediction. A state's shares are as our DFT code divides it among the atoms, and another division would give other shares.", "caution": "Some of these results are doubtful; see the notes after them.", "zero_of_the_shifts": "The blank only adds HfO₂ to HfO₂, which should shift nothing, yet its vacuum step lies 0.26 ± 0.05 V from that of the stack with no layer, for an unknown cause. So the zero of these shifts is unsure by about that much, and those from the blank were mostly more negative than the measured ones.", "threshold_shift_of_all_cells_V": {"mean": -0.801, "standard_error": 0.067, "cells": 128, "mean_from_the_stack_with_no_layer": -0.536}, "r2SCAN": {"vacuum_step_hafnia_less_silica_eV": -1.058, "slab_gap_eV": 3.961, "highest_filled_state_shares": {"O": 0.93, "Si": 0.04, "Hf": 0.0, "Sr": 0.02, "Pr": 0.0}, "lowest_empty_state_shares": {"O": 0.39, "Si": 0.0, "Hf": 0.61, "Sr": 0.0, "Pr": 0.0}, "threshold_shift_V": -0.53, "largest_force_left_eV_per_angstrom": 0.044, "dopants": {"Pr": {"effective_coordination_number": 5.67, "oxygen_bond_angstrom": 2.413, "share_of_its_oxygens_on_Si": 0.46, "share_of_its_oxygens_on_Hf": 0.61}, "Sr": {"effective_coordination_number": 5.84, "oxygen_bond_angstrom": 2.597, "share_of_its_oxygens_on_Si": 0.83, "share_of_its_oxygens_on_Hf": 0.17}}, "Si_O_Si_bridges": 41, "oxygens_on_one_Si": 14, "O_O_bonds": 0}, "structure_from_the_learned_potentials": {"cell_angstrom": [10.5, 10.5, 29.0], "elements": "O Si O O Si O O O O O O O Si Si O O Si Si O O Si O O O O O O Si Si O Si Si O Si Si Si O Si O O O Si Si O O O O O Si Si O O Si Si O O O O O O Si O O O O Si O O O O Si O O O O Hf O O Hf O O O O O O O Hf O O O O O O Hf O O O O Hf O O O Hf Hf O O Hf Hf O O O O O O O O Hf O Hf O Hf Hf O Hf O Hf O Hf O Hf Hf O Hf O O Hf O Hf Hf O O Hf O Hf Sr Pr O Pr O O O O O Pr Sr O O O O Pr O Pr Pr", "tags": "1110101000100111000001001001111110110001010111110001001000010100101100101222221122111122212121221122121111222111111212221222212121112121222112111111111111111111111", "positions_angstrom": [[3.215, 5.482, 10.174], [1.578, 7.914, 11.579], [0.129, 1.302, 9.907], [10.174, 3.996, 5.103], [4.883, 2.097, 11.064], [6.128, 1.006, 5.581], [5.794, 1.145, 10.146], [4.032, 7.667, 8.204], [0.287, 7.834, 7.419], [8.171, 8.088, 7.768], [1.925, 9.523, 11.968], [9.475, 1.37, 5.494], [5.433, 10.312, 6.475], [3.284, 4.07, 9.403], [9.577, 9.233, 9.744], [8.805, 0.532, 11.651], [9.619, 8.668, 8.169], [2.504, 10.096, 6.737], [2.319, 4.42, 5.481], [2.261, 8.677, 5.935], [0.765, 8.012, 5.874], [7.035, 6.944, 9.874], [1.303, 0.606, 6.364], [10.314, 9.224, 5.264], [7.71, 5.568, 12.205], [5.412, 8.695, 6.158], [7.575, 3.194, 5.405], [3.764, 5.814, 11.689], [3.416, 10.107, 11.688], [4.565, 3.336, 10.09], [9.367, 4.242, 15.476], [9.303, 0.355, 10.116], [10.074, 3.963, 9.709], [4.936, 7.294, 6.9], [6.839, 6.717, 11.472], [0.601, 2.799, 10.362], [6.409, 2.52, 7.707], [6.594, 1.3, 8.768], [6.242, 6.45, 7.347], [2.019, 3.113, 9.656], [8.523, 5.543, 8.327], [3.85, 10.192, 14.578], [10.264, 0.127, 6.148], [8.133, 1.137, 9.23], [0.474, 2.991, 11.946], [1.894, 7.877, 9.948], [9.872, 5.736, 15.079], [4.2, 9.294, 18.037], [9.132, 2.937, 5.811], [0.816, 5.0, 5.735], [6.099, 10.469, 7.958], [2.835, 7.038, 12.24], [6.217, 2.586, 6.082], [9.75, 4.507, 8.201], [3.896, 8.777, 15.334], [9.269, 3.171, 7.416], [0.504, 5.069, 7.333], [4.152, 6.164, 6.024], [0.719, 6.55, 5.171], [4.03, 9.298, 10.41], [3.755, 4.588, 6.254], [7.144, 8.061, 12.33], [2.544, 9.824, 8.329], [3.454, 4.271, 7.818], [0.279, 7.286, 12.176], [7.463, 6.754, 8.34], [3.523, 1.243, 11.468], [5.791, 2.361, 12.369], [3.888, 0.28, 6.334], [4.923, 3.544, 5.756], [3.141, 8.602, 9.208], [9.679, 10.195, 7.611], [1.308, 9.561, 18.774], [2.614, 2.534, 21.877], [10.389, 2.526, 22.072], [4.019, 7.776, 22.367], [2.647, 0.777, 23.828], [7.898, 0.778, 23.828], [2.814, 4.523, 16.789], [6.738, 9.712, 17.439], [10.382, 6.022, 22.076], [7.892, 4.277, 23.843], [4.072, 4.319, 20.276], [7.795, 4.407, 15.889], [8.498, 0.496, 14.488], [4.724, 4.024, 15.918], [9.266, 4.273, 22.367], [2.643, 4.274, 23.838], [0.208, 0.771, 23.887], [0.894, 2.13, 19.315], [2.606, 6.02, 21.88], [9.043, 2.224, 18.297], [7.856, 6.02, 21.882], [10.312, 3.867, 18.569], [7.865, 2.536, 21.882], [10.389, 9.521, 22.068], [6.537, 0.635, 19.715], [6.597, 7.605, 19.575], [1.356, 2.525, 23.459], [7.895, 7.774, 23.833], [6.363, 6.635, 16.361], [5.454, 7.78, 23.897], [5.463, 8.397, 16.528], [10.358, 0.52, 18.514], [2.148, 3.59, 15.132], [8.988, 4.173, 20.204], [4.019, 4.277, 22.367], [6.607, 2.528, 23.464], [5.135, 9.525, 22.075], [6.62, 5.146, 19.1], [9.062, 0.636, 20.23], [3.396, 2.651, 17.842], [9.556, 5.836, 18.287], [3.842, 7.728, 20.26], [6.796, 8.924, 15.028], [0.204, 7.774, 23.892], [6.187, 4.67, 17.073], [5.458, 0.777, 23.89], [9.27, 7.772, 22.364], [5.452, 4.277, 23.896], [7.647, 9.392, 19.665], [4.024, 0.779, 22.363], [2.643, 7.774, 23.834], [6.602, 6.026, 23.467], [5.14, 2.529, 22.074], [7.676, 2.278, 19.716], [5.132, 6.028, 22.081], [3.056, 9.487, 19.639], [2.613, 9.524, 21.879], [8.226, 6.163, 19.766], [4.899, 6.097, 19.669], [10.266, 0.462, 16.499], [1.355, 9.521, 23.459], [1.738, 4.477, 18.662], [7.865, 9.524, 21.88], [2.735, 2.846, 19.669], [0.201, 4.272, 23.893], [9.276, 0.773, 22.362], [6.605, 9.526, 23.461], [3.633, 0.89, 20.054], [4.345, 5.718, 17.852], [1.351, 6.021, 23.464], [9.086, 7.885, 20.288], [8.417, 9.875, 16.155], [8.351, 3.296, 11.963], [0.39, 7.409, 17.099], [9.053, 9.458, 18.195], [5.094, 1.076, 17.716], [2.001, 6.232, 16.279], [3.488, 4.561, 12.648], [2.514, 0.587, 14.417], [4.385, 9.884, 12.996], [4.97, 0.705, 15.229], [7.913, 6.838, 14.396], [1.125, 5.254, 13.4], [9.476, 3.307, 14.161], [6.469, 2.855, 18.133], [10.366, 3.687, 16.614], [9.362, 8.271, 15.633], [6.952, 10.281, 12.936], [5.279, 6.304, 11.652], [0.218, 1.334, 14.272], [3.976, 2.785, 14.093]]}, "structure_after_r2SCAN": {"cell_angstrom": [10.5, 10.5, 29.0], "elements": "O Si O O Si O O O O O O O Si Si O O Si Si O O Si O O O O O O Si Si O Si Si O Si Si Si O Si O O O Si Si O O O O O Si Si O O Si Si O O O O O O Si O O O O Si O O O O Si O O O O Hf O O Hf O O O O O O O Hf O O O O O O Hf O O O O Hf O O O Hf Hf O O Hf Hf O O O O O O O O Hf O Hf O Hf Hf O Hf O Hf O Hf O Hf Hf O Hf O O Hf O Hf Hf O O Hf O Hf Sr Pr O Pr O O O O O Pr Sr O O O O Pr O Pr Pr", "tags": "1110101000100111000001001001111110110001010111110001001000010100101100101222221122111122212121221122121111222111111212221222212121112121222112111111111111111111111", "positions_angstrom": [[3.053, 5.455, 10.17], [1.461, 7.93, 11.494], [0.089, 1.286, 9.936], [10.174, 3.996, 5.103], [4.793, 2.087, 11.02], [6.128, 1.006, 5.581], [5.793, 1.179, 10.149], [4.032, 7.667, 8.204], [0.287, 7.834, 7.419], [8.171, 8.088, 7.768], [1.82, 9.532, 11.852], [9.475, 1.37, 5.494], [5.433, 10.312, 6.475], [3.215, 4.062, 9.39], [9.564, 9.233, 9.742], [8.662, 0.543, 11.609], [9.619, 8.668, 8.169], [2.504, 10.096, 6.737], [2.319, 4.42, 5.481], [2.261, 8.677, 5.935], [0.765, 8.012, 5.874], [6.993, 6.961, 9.852], [1.303, 0.606, 6.364], [10.314, 9.224, 5.264], [7.52, 5.662, 12.221], [5.412, 8.695, 6.158], [7.575, 3.194, 5.405], [3.616, 5.84, 11.666], [3.305, 10.114, 11.608], [4.516, 3.363, 10.09], [8.984, 4.384, 15.297], [9.259, 0.346, 10.123], [10.057, 3.959, 9.713], [4.936, 7.294, 6.9], [6.678, 6.798, 11.432], [0.579, 2.778, 10.377], [6.409, 2.52, 7.707], [6.594, 1.3, 8.768], [6.242, 6.45, 7.347], [1.975, 3.064, 9.606], [8.523, 5.543, 8.327], [3.576, 10.235, 14.481], [10.264, 0.127, 6.148], [8.133, 1.14, 9.187], [0.46, 2.995, 11.955], [1.842, 7.856, 9.879], [9.528, 5.9, 15.097], [3.914, 9.356, 17.894], [9.132, 2.937, 5.811], [0.816, 5.0, 5.735], [6.099, 10.469, 7.958], [2.696, 7.068, 12.212], [6.217, 2.586, 6.082], [9.75, 4.507, 8.201], [3.582, 8.806, 15.206], [9.269, 3.171, 7.416], [0.504, 5.069, 7.333], [4.152, 6.164, 6.024], [0.719, 6.55, 5.171], [3.994, 9.269, 10.396], [3.755, 4.588, 6.254], [6.92, 8.164, 12.27], [2.544, 9.824, 8.329], [3.454, 4.271, 7.818], [0.145, 7.311, 12.06], [7.463, 6.754, 8.34], [3.414, 1.237, 11.322], [5.61, 2.297, 12.394], [3.888, 0.28, 6.334], [4.923, 3.544, 5.756], [3.113, 8.58, 9.189], [9.679, 10.195, 7.611], [1.0, 9.518, 18.613], [2.224, 2.564, 21.695], [9.998, 2.556, 21.89], [3.628, 7.805, 22.185], [2.256, 0.807, 23.646], [7.508, 0.808, 23.646], [2.481, 4.516, 16.618], [6.473, 9.814, 17.345], [9.992, 6.052, 21.894], [7.502, 4.306, 23.661], [3.692, 4.344, 20.097], [7.402, 4.52, 15.648], [8.233, 0.766, 14.488], [4.383, 4.033, 15.745], [8.875, 4.303, 22.185], [2.252, 4.304, 23.656], [-0.183, 0.801, 23.705], [0.52, 2.167, 19.187], [2.215, 6.05, 21.698], [8.699, 2.195, 18.13], [7.465, 6.05, 21.7], [9.926, 3.854, 18.363], [7.475, 2.566, 21.7], [9.998, 9.55, 21.886], [6.18, 0.694, 19.577], [6.247, 7.654, 19.382], [0.966, 2.555, 23.278], [7.505, 7.803, 23.651], [6.017, 6.736, 16.243], [5.063, 7.81, 23.715], [5.188, 8.528, 16.387], [10.071, 0.492, 18.434], [1.769, 3.462, 15.02], [8.625, 4.193, 20.011], [3.628, 4.307, 22.185], [6.217, 2.558, 23.282], [4.744, 9.555, 21.893], [6.261, 5.208, 18.915], [8.701, 0.654, 20.072], [3.033, 2.648, 17.673], [9.198, 5.839, 18.09], [3.481, 7.738, 20.077], [6.534, 9.076, 14.92], [-0.187, 7.804, 23.71], [5.826, 4.729, 16.898], [5.068, 0.807, 23.708], [8.88, 7.801, 22.182], [5.061, 4.306, 23.714], [7.294, 9.437, 19.46], [3.634, 0.808, 22.181], [2.253, 7.803, 23.652], [6.212, 6.056, 23.285], [4.749, 2.559, 21.892], [7.335, 2.316, 19.539], [4.741, 6.058, 21.899], [2.736, 9.503, 19.465], [2.222, 9.554, 21.697], [7.875, 6.202, 19.581], [4.538, 6.115, 19.496], [10.074, 0.518, 16.447], [0.964, 9.551, 23.277], [1.353, 4.476, 18.427], [7.474, 9.554, 21.698], [2.364, 2.866, 19.487], [-0.19, 4.302, 23.711], [8.885, 0.803, 22.18], [6.215, 9.555, 23.279], [3.27, 0.925, 19.868], [3.976, 5.7, 17.69], [0.961, 6.05, 23.282], [8.721, 7.914, 20.109], [8.166, 10.024, 16.034], [8.269, 3.417, 11.784], [0.004, 7.402, 16.878], [8.776, 9.457, 18.04], [4.767, 1.129, 17.64], [1.661, 6.171, 15.982], [3.361, 4.614, 12.662], [2.269, 0.65, 14.239], [4.243, 9.967, 12.949], [4.648, 0.729, 15.236], [7.565, 6.972, 14.329], [0.933, 5.406, 13.443], [9.234, 3.596, 13.921], [6.162, 2.934, 17.951], [9.91, 3.628, 16.388], [9.1, 8.443, 15.413], [6.802, 10.435, 12.876], [5.118, 6.36, 11.53], [0.07, 1.701, 14.462], [3.706, 2.746, 13.969]]}, "notes_on_the_results": {"known_limit": "Where our DFT code holds a lanthanide's 4f shell in the core, it uses pslibrary's PAW files with an added f projector. That projector was set by agreement with VASP, so a repeat in VASP isn't wholly independent. "}, "run_times": ["melt and quench of 2 cells with the learned potential PET-MAD, 64 runs (163 atoms): 2,326 to 5,967 s each on 4 vCPUs (AMD EPYC, Intel Xeon).", "r²SCAN relaxation in our DFT code, 128 runs (163 atoms): 181 to 1,067 s each on 16 vCPUs (AMD EPYC, Intel Xeon).", "HSE06 single point in our DFT code, 4 runs (163 atoms): 485 to 1,467 s each on 16 vCPUs (AMD EPYC, Intel Xeon)."]}